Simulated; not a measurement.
{"formula": "Ca0.125La0.875VO3", "space_group": "Pnma", "property": "random alloy", "of": {"alloy": "Ca1-xLaxVO3", "x": 0.875}, "method": {"name": "r²SCAN+U (U = 1 eV on V) on a special quasirandom cell of 80 atoms, at 0 K and without the entropy of mixing; the gap is HSE06's without spin–orbit coupling, from that cell's highest filled level to its lowest empty one", "program": "The DFT code, and icet 4.0 for the arrangement", "known_error": "In our tests on seven magnetic oxides of Ti or V, HSE06's gap was 0.9 to 2.2 eV wider than the measured one."}, "notes": ["The gap is that of one small arrangement, whose outermost levels may lie on a few atoms, so it can differ in a larger cell.", "In our tests two codes' mixing energies differed by up to 1.3 meV per atom, which here would be 0.06 eV in the interaction parameter.", "HSE06 can hold up the moments of an open d shell, and open a false gap in a compound that is really a metal, or make a real gap far too wide.", "r²SCAN+U can choose the wrong magnetic order for an end member, or give one to a crystal that really has none.", "The cell holds only 2 Ca atoms, so it is a rough stand-in for a random alloy.", "The formation energy is relative to fcc Ca, double hcp La, V's fitted energy and O₂'s fitted energy."], "caution": "Some of these results are doubtful; see the notes after them.", "values": {"band_gap_eV": 1.64, "mixing_energy_meV_per_atom": -1.7, "interaction_parameter_eV_per_shared_site": -0.079, "formation_energy_eV_per_atom": -3.227, "net_spin_moment_μB_per_atom": 0.0, "mean_sizes_of_spin_moments_in_atomic_spheres_μB": {"V": 1.39}, "density_g_per_cm3": 6.25, "volume_Å3_per_atom": 11.98, "volume_above_vegards_law_percent": 0.1}, "structure": {"cell": {"a": 5.506, "b": 7.882, "c": 5.521}, "sites": [[{"Ca": 0.125, "La": 0.875}, "4c", 0.03, 0.25, 0.4952], ["V", "4a", 0, 0, 0], ["O", "4c", 0.4861, 0.25, 0.573], ["O", "8d", 0.2176, 0.5391, 0.7179]], "relaxed_in": "r²SCAN+U", "starting_structure": "one between the relaxed CaVO3 and LaVO3, both begun in the structure of CaVO3, which is a calculated one from the Materials Project"}, "ground_state": {"method": "r²SCAN+U", "program": "dft", "energy_above_hull_meV_per_atom": 0}, "notes_on_the_results": {"notes": ["The cell's spins were started in the antiferromagnetic order that was found for LaVO3, with its ions' orbitals filled as in the end members. No other start was tried, so a lower state may exist, and a real alloy's spins may be disordered. The mixing energy is taken from each end member's own lowest state, which for CaVO3 is antiferromagnetic.", "A U can give moments to a compound with one d electron that really has none, as it does the metal SrVO₃, and VO₂, whose ions really pair. An end member here has similarly small moments, so the alloy's values may share that doubt.", "The structure is the supercell's average, in CaVO3's symmetry, and the atoms lie up to 0.12 Å from its sites. A learned potential took the relaxation's first steps, and DFT finished it."]}, "run_times": {"this_property": ["r²SCAN+U single point, 15 runs (20 atoms): from 11 s (36 k-points, light settings) to 48 s (24 k-points, spin-polarised, light settings) on 4 vCPUs (AMD EPYC), summing to 6.3 min.", "r²SCAN+U single point, 40 runs (spin-polarised): from 10 s (20 atoms, 192 k-points, light settings) to 13 min (80 atoms, 48 k-points) on 16 vCPUs, summing to 28 min.", "r²SCAN+U search for the lowest filling of the orbitals, 5 runs (20 atoms, spin-polarised, light settings): from 15 s to 8.1 min (both of those: 18 k-points) on 4 vCPUs (AMD EPYC), summing to 20 min.", "r²SCAN+U relaxation, 9 runs (spin-polarised): from 18 s (20 atoms, 96 k-points, 10 steps) to 12 min (80 atoms, 3×3×3 k-mesh, 7 steps) on 16 vCPUs, summing to 19 min.", "r²SCAN+U single point with band energies, 8 runs (spin-polarised): from 16 s (20 atoms, 200 k-points, bands at 10 k-points) to 23 min (80 atoms, 48 k-points, bands at 119 k-points) on 16 vCPUs (AMD EPYC), summing to 41 min.", "The learned potential PET-OMat, first guess at the structure, which DFT may not use (20 atoms): 9 s on 4 vCPUs (AMD EPYC).", "The learned potential PET-OMat, relaxations of the shaken end members, with the choice of their supercell (80 atoms): 37 s on 4 vCPUs (AMD EPYC).", "icet and the learned potential PET-OMat, search for a special quasirandom structure, and its relaxation to start DFT from (80 atoms): 36 s on 4 vCPUs (AMD EPYC).", "r²SCAN+U relaxation, unconverged, 2 runs (80 atoms, 3×3×3 k-mesh, spin-polarised, 6 steps): 19 to 20 min each on 16 vCPUs (AMD EPYC).", "HSE06 single point with band energies (80 atoms, 8 k-points, bands at 3 k-points, spin-polarised): 9.7 min on 32 vCPUs (AMD EPYC).", "Together these used 41 vCPU-hours.", "Its runs, timed or not, include those on its pure end members."]}}